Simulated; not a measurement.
{"formula": "Ba5Ga2", "space_group": "Ibam", "property": "relaxed structure and formation energy", "method": {"name": "r²SCAN", "program": "dft", "known_error": "On alloys and other crystals with few anions or none in our tests, it missed measured formation enthalpies by 0.05 eV per atom and volumes by 1.5% on average. Its competing phases and elements may have used any of our builds. Put on one zero, their energies agreed within 0.13 meV per atom in nine of ten, but about one magnetic run in fifty ended in another state."}, "notes": ["A learned potential took the relaxation's first steps, and DFT finished it. No distortion of lower symmetry was looked for, except any that an order of spins or orbitals brings, so the crystal may be unstable against one.", "The hull is built from a list of measured and predicted phases of these elements, in the same method. Most of those were relaxed by a learned potential and then loosely by DFT, which in a few left the potential's cell as it was.", "The states at the Fermi level are averaged over about 0.1 eV.", "A label such as Ba1 counts that element's sites, in the structure's order.", "The formation energy is relative to bcc Ba and α-Ga.", "Our list of phases has no other structure of this formula, so none was compared."], "caution": "Some of these results are doubtful; see the notes after them.", "structure": {"cell": {"a": 8.409, "b": 17.41, "c": 8.027}, "sites": [["Ba", "4a", 0, 0, 0.25], ["Ba", "8g", 0, 0.2299, 0.25], ["Ba", "8j", 0.1392, 0.4178, 0], ["Ga", "8j", 0.2501, 0.1194, 0]], "relaxed_in": "r²SCAN", "before_relaxation": {"source": "a calculated one from the Alexandria database", "space_group": "Ibam", "cell": {"a": 8.475, "b": 17.697, "c": 8.042}, "sites": [["Ba", "4a", 0, 0, 0.25], ["Ba", "8g", 0, 0.2279, 0.25], ["Ba", "8j", 0.1382, 0.4164, 0], ["Ga", "8j", 0.2493, 0.1181, 0]]}}, "values": {"formation_energy_eV_per_atom": -0.264, "energy_above_hull_meV_per_atom": 22, "cohesive_energy_eV_per_atom": 2.53, "band_gap_eV": 0.0, "states_at_fermi_level_per_eV_per_atom": 0.3, "unenhanced_sommerfeld_coefficient_mJ_per_K2_per_mol_of_atoms": 0.71, "density_g_per_cm3": 4.67, "volume_Å3_per_atom": 41.97, "magnetic_order": "ferrimagnetic", "kind_of_order_is_decided_in_this_method": false, "net_moment_μB_per_formula_unit": 0.01, "dimensions_of_bonding": 3, "is_polar": false, "nearest_neighbours_Å": {"Ba–Ga": 3.34}, "neighbours": {"Ba1": "4 Ga at 3.57 Å and 8 Ba (4 at 3.91, 2 at 4.00 and 2 at 4.01 Å) [distorted cuboctahedron]", "Ba2": "4 Ga (2 at 3.49 and 2 at 3.91 Å, the nearest two 113° apart) and 9 Ba at 4.00 to 4.46 Å", "Ba3": "4 Ga (1 at 3.34, 1 at 3.63 and 2 at 4.17 Å) and 7 Ba at 3.70 to 4.46 Å", "Ga": "10 Ba at 3.34 to 4.17 Å"}, "lowest_mixture_of_other_formulas": [{"formula": "Ba8Ga7", "space_group": "P2_13", "share_of_atoms": 0.612, "formation_energy_eV_per_atom": -0.468, "structure_is_from": "the Materials Project"}, {"formula": "Ba", "share_of_atoms": 0.388}], "energy_above_that_mixture_meV_per_atom": 22}, "notes_on_the_results": {"notes": ["The relaxed crystal is itself among the listed phases, one built by analogy with a form of Mg₅Ga₂.", "The magnetic order is undecided, since the lowest states are too close to rank with confidence. DFT often gives a metal weak moments that the real one lacks, so this one's may not be real."]}, "run_times": {"relaxation_and_ground_state": ["The learned potential PET-MAD, first guess at the structure, which DFT may not use (14 atoms): 16 s on 4 vCPUs (AMD EPYC).", "r²SCAN single point, 2 runs (14 atoms): 13 s (72 k-points, light settings) and 22 s (16 k-points, spin-polarised) on 4 vCPUs (AMD EPYC).", "r²SCAN single point, 2 runs (14 atoms, 72 k-points, spin-polarised, light settings): 14 to 16 s each on 16 vCPUs (AMD EPYC).", "r²SCAN relaxation, 4 runs (14 atoms): from 15 s (75 k-points, 5 steps) to 61 s (75 k-points, spin-polarised, 5 steps) on 16 vCPUs (AMD EPYC), summing to 2.4 min.", "r²SCAN single point with band energies, 2 runs (14 atoms, 147 k-points, spin-polarised): 55 s (bands at 26 k-points) and 77 s (bands at 90 k-points) on 16 vCPUs (AMD EPYC).", "Together these used 85 vCPU-minutes."]}}